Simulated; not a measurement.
{"formula": "Tl2RuOF5", "space_group": "I4mm", "property": "relaxed structure and formation energy", "method": {"name": "r²SCAN", "program": "our DFT code", "known_error": "On oxides and halides in our tests, it missed measured formation enthalpies by 0.07 eV per atom and volumes by 1% on average. Its competing phases and elements may have used any of our builds. Put on one zero, their energies agreed within 0.13 meV per atom in nine of ten, but about one magnetic run in fifty ended in another state."}, "notes": ["The values with spin–orbit coupling rest on a further run, with no atom moved and the spins started along c. All the others leave it out. In our tests on six compounds, our DFT code and VASP differed by 0.01 eV per atom on average in the coupling's effect on the formation energy.", "The hull is built from a list of measured and predicted phases of these elements, in the same method. Most of those were relaxed by a learned potential and then loosely by DFT, which in a few left the potential's cell as it was.", "In our tests the cohesive energies of 22 transition metals missed by 0.4 eV per atom on average, and a compound carries its elements' errors in proportion.", "Without spin–orbit coupling, which lowers free atoms of Tl, Pb, Bi and Po, the cohesive energy is too high.", "A label such as F1 counts that element's sites, in the structure's order.", "The formation energy is relative to hcp Tl, hcp Ru, O₂ molecules and F₂ molecules.", "Our list of phases has no other structure of this formula, so none was compared.", "Its gap is called direct or indirect in the zone of the magnetic cell, which is twice as large as the crystal's primitive cell and folds its bands.", "The magnetic orders were compared without spin–orbit coupling, which is strong on Ru, and can change which is lowest.", "r²SCAN can choose the wrong magnetic order, or give one to a crystal that really has none."], "caution": "Some of these results are doubtful; see the notes after them.", "values": {"formation_energy_eV_per_atom": -1.877, "energy_above_hull_meV_per_atom": 29, "cohesive_energy_eV_per_atom": 3.84, "band_gap_eV": 1.16, "gap_is_direct": false, "least_direct_gap_eV": 1.22, "density_g_per_cm3": 6.58, "volume_Å3_per_atom": 17.4, "magnetic_order": "antiferromagnetic", "kind_of_order_is_decided_in_this_method": true, "net_moment_μB_per_formula_unit": 0.0, "formation_energy_with_spin_orbit_eV_per_atom": -1.832, "band_gap_with_spin_orbit_eV": 1.13, "dimensions_of_bonding": 3, "is_polar": true, "nearest_neighbours_Å": {"Ru–O": 1.77, "Ru–F": 1.91, "Tl–F": 2.95}, "neighbours": {"Tl": "10 F (2 at 2.95, 4 at 3.05 and 4 at 3.13 Å) and 2 O at 2.97 Å [TlF₁₀O₂ cuboctahedron]", "Ru": "1 O at 1.77 Å and 5 F (4 at 1.91 and 1 at 2.01 Å) [RuOF₅ octahedron, uneven bonds]", "O": "1 Ru at 1.77 Å and 4 Tl at 2.97 Å", "F1": "1 Ru at 2.01 Å and 4 Tl at 2.95 Å", "F2": "1 Ru at 1.91 Å and 4 Tl (2 at 3.05 and 2 at 3.13 Å)"}, "shortest_distances_of_other_pairs_Å": {"Tl–Ru": 3.69}, "lowest_mixture_of_other_formulas": [{"formula": "Tl2RuF6", "space_group": "P-3m1", "share_of_atoms": 0.5, "formation_energy_eV_per_atom": -2.069, "structure_is_from": "OQMD"}, {"formula": "TlF2", "space_group": "C2/c", "share_of_atoms": 0.333, "formation_energy_eV_per_atom": -2.018, "structure_is_from": "OQMD"}, {"formula": "RuO2", "space_group": "P4_2/mnm", "share_of_atoms": 0.167, "formation_energy_eV_per_atom": -1.193, "structure_is_from": "the Materials Project"}], "energy_above_that_mixture_meV_per_atom": 29}, "structure": {"cell": {"a": 5.86, "c": 9.12}, "sites": [["Tl", "4b", 0, 0.5, 0], ["Ru", "2a", 0, 0, 0.2453], ["O", "2a", 0, 0, 0.051], ["F", "2a", 0, 0, 0.4662], ["F", "8c", 0.2303, 0.2303, 0.256]], "relaxed_in": "r²SCAN", "before_relaxation": {"source": "a calculated one from the Alexandria database", "space_group": "I4mm", "cell": {"a": 6.024, "c": 9.307}, "sites": [["Tl", "4b", 0, 0.5, 0], ["Ru", "2a", 0, 0, 0.2466], ["O", "2a", 0, 0, 0.0526], ["F", "2a", 0, 0, 0.4665], ["F", "8c", 0.2276, 0.2276, 0.2568]]}}, "notes_on_the_results": {"notes": ["DFT reaches this structure both by itself and after a learned potential has taken the relaxation's first steps. No distortion of lower symmetry was looked for, except any that an order of spins or orbitals brings, so the crystal may be unstable against one.", "Through its 2 O and 10 F, Tl shares faces with 6 Tl and 4 Ru, and corners with 12 Tl. Through its 1 O and 5 F, Ru shares faces with 8 Tl.", "Without a U, the gap in r²SCAN of a compound with moments on an open d shell can be several times too narrow."]}, "run_times": {"relaxation_and_ground_state": ["The learned potential PET-MAD, first guess at the structure, which DFT may not use (9 atoms): 8 s on 4 vCPUs (AMD EPYC).", "Our DFT code, r²SCAN single point, 11 runs: from 5 s (9 atoms, 75 k-points, light settings) to 40 s (9 atoms, 256 k-points, spin-polarised) on 4 vCPUs (Intel Xeon), summing to 2.5 min.", "Our DFT code, r²SCAN single point (18 atoms, 64 k-points, spin-polarised, light settings): 10 s on 16 vCPUs (Intel Xeon).", "Our DFT code, r²SCAN relaxation, 5 runs (9 atoms): from 13 s (5×5×5 k-mesh, 8 steps) to 29 s (5×5×5 k-mesh, spin-polarised, 8 steps) on 4 vCPUs, summing to 93 s.", "Our DFT code, r²SCAN relaxation, 4 runs: from 7 s (9 atoms, 245 k-points, spin-polarised, 2 steps) to 28 s (18 atoms, 128 k-points, spin-polarised, 6 steps) on 16 vCPUs (Intel Xeon), summing to 53 s.", "Our DFT code, r²SCAN single point with band energies, 2 runs (18 atoms, 128 k-points, spin-polarised): 17 s (bands at 15 k-points) and 45 s (bands at 58 k-points) on 16 vCPUs (Intel Xeon).", "Our DFT code, r²SCAN single point with band energies (18 atoms, 32 k-points, bands at 12 k-points, spin-polarised): 26 s on 4 vCPUs (Intel Xeon).", "Our DFT code, r²SCAN+SOC single point with band energies (18 atoms, 32 k-points, bands at 12 k-points): 40 s on 16 vCPUs (Intel Xeon).", "Together these used 63 vCPU-minutes."]}}